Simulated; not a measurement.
{"formula": "Y2Rh4Sn3", "space_group": "Cmce", "property": "orbital make-up of the electronic states", "method": {"name": "r²SCAN, with Löwdin's projections of the states", "program": "our DFT code", "known_error": "In our tests on 61 crystals, our DFT code and VASP agreed within 0.05 eV on a centre and 1 point on a share nine times in ten, but another choice of orbitals often changes a share by 10 to 60% of itself, and typically moves a centre by 0.1 eV, or by 0.3 for an early metal's d and 0.7 for a metal's p."}, "notes": ["Our DFT code projects the states on free atoms' orbitals, made orthogonal by Löwdin's method, and our own script averages over energy, so counts and shares are approximate.", "A shell's centre is the mean energy of the middle 80% of its filled states, over all its element's atoms, and its marks are the means around their 10% and 90% points. Its count includes its share of the bonds, so a formally empty shell has one too.", "Energies are from the Fermi level, and states are counted down to −12 eV, or −17 for Y 4d, Sn 5s and Sn 5p. A shell may have gaps between its marks, so its centre is a mean and needn't be a level. Weight in a distant band can pull a mark far out, and the centre too.", "Densities of states are of both spins, and are converged to about 5%, except beside narrow peaks and in dips. Those at the Fermi level are averaged over about 0.1 eV, so beside a steep edge they take in its tail.", "The rest of the states lies in shells that aren't named, such as most elements' outer s, or in no orbital, as between the atoms. Most metals' empty p shells aren't projected on, so their neighbours' counts and shares take in part of that weight.", "The d shell of Y is wide enough to take in part of the neighbours' states, so its weight in the filled states and at the Fermi level can be too high.", "These states are calculated without spin–orbit coupling, which would split Sn 5p."], "structure": {"cell": {"a": 5.944, "b": 16.008, "c": 7.366}, "sites": [["Y", "8f", 0, 0.1029, 0.4208], ["Rh", "8e", 0.25, 0.4298, 0.25], ["Rh", "8f", 0, 0.171, 0.0233], ["Sn", "4a", 0, 0, 0], ["Sn", "8e", 0.25, 0.2641, 0.25]], "relaxed_in": "r²SCAN", "starting_structure": "a calculated one from the Alexandria database"}, "values": {"filled_shells": {"Y 4d": {"electrons_per_atom": 1.9, "centre_eV": -2.61, "lower_mark_eV": -6.3, "upper_mark_eV": -0.5}, "Rh 4d": {"electrons_per_atom": 8.5, "centre_eV": -2.51, "lower_mark_eV": -4.2, "upper_mark_eV": -1.2}, "Sn 5s": {"electrons_per_atom": 1.3, "centre_eV": -8.3, "lower_mark_eV": -10.0, "upper_mark_eV": -4.0}, "Sn 5p": {"electrons_per_atom": 2.7, "centre_eV": -3.56, "lower_mark_eV": -6.1, "upper_mark_eV": -0.8}}, "states_at_the_fermi_level_per_eV_per_atom": 0.57, "mean_states_per_eV_per_atom_in_ranges_from_the_fermi_level": {"−1.5 to 0 eV": 0.63, "−0.3 to 0 eV": 0.52, "0 to 0.3 eV": 0.54, "0 to 1.5 eV": 0.5}, "shares_at_the_fermi_level_percent": {"Rh 4d": 39, "Sn 5p": 24, "Y 4d": 23, "Sn 5s": 3, "the rest": 12}, "states_at_the_fermi_level_per_eV_per_atom_of_its_element": {"Y 4d": 0.58, "Rh 4d": 0.5, "Sn 5s": 0.046, "Sn 5p": 0.4}}, "ground_state": {"method": "r²SCAN", "program": "our DFT code", "energy_above_hull_meV_per_atom": 40, "magnetic_order": "none"}, "notes_on_the_results": {"notes": ["Within 1.5 eV of the Fermi level the density of states, per eV and atom and averaged over about 0.1 eV, is highest (1.13) at the lower end of that range. Within 1.5 eV of the Fermi level it is lowest (0.40) at −0.35 eV."]}, "run_times": {"this_property": ["Our DFT code, r²SCAN single point with density of states (18 atoms, 245 k-points, 1,296-point k-mesh for the density of states): 92 s on 16 vCPUs (AMD EPYC)."]}}